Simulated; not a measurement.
{"formula": "K3Na2TlF6", "space_group": "C2/m", "property": "refractive index and optical absorption", "method": {"name": "r²SCAN by independent particles, moved to HSE06's gap, without excitons, local fields, phonons or spin–orbit coupling", "program": "dft", "known_error": "In our tests on 54 crystals with direct gaps over 1.2 eV, it missed the refractive index measured below the gap by 3% on average, while Abbe numbers were about a quarter too high, and absorption near the edge was often only half the measured."}, "notes": ["If p, d or f levels of Tl form a band edge, spin–orbit coupling mixes them, which can shrink the spread between polarisations.", "The onsets share the error of HSE06's gap. In our tests on ten halides of Tl or Pb, HSE06 without spin–orbit coupling missed the measured gap by 0.3 eV on average, either way.", "In our tests on five halides of Tl or Pb, HSE06's gap with the coupling was 0.4 to 1.0 eV narrower than the measured one.", "Coordinates of k are in the reciprocal axes of the conventional cell.", "The remaining notes are on the crystal's structure and ground state.", "Without spin–orbit coupling, the gap in r²SCAN of a halide of Tl or Pb is typically about 10% too narrow.", "With spin–orbit coupling a gap in r²SCAN is usually too narrow, so it needn't be nearer the real one than the gap without."], "caution": "Some of these results are doubtful; see the notes after them.", "values": {"refractive_index_at_long_wavelengths": 1.54, "electronic_permittivity": 2.37, "refractive_index_at_589_nm": 1.56, "refractive_index_at_589_nm_by_polarisation": {"at 38° from c": 1.54, "at 25° from a": 1.56, "along b": 1.58}, "birefringence_at_long_wavelengths": 0.028, "birefringence_at_589_nm": 0.038, "abbe_number": 33, "onset_of_direct_absorption_at_1_per_μm_eV": 4.91, "onset_above_band_gap_eV": 0.0, "onset_of_direct_absorption_at_10_per_μm_eV": 4.92, "direct_absorption_at_589_nm_per_μm": 0, "efficiency_of_an_ideal_solar_cell_0.5_μm_thick_by_direct_absorption_percent": 0.0}, "structure": {"cell": {"a": 15.795, "b": 3.638, "c": 7.358, "beta": 103.22}, "sites": [["K", "2a", 0, 0, 0], ["K", "4i", 0.3358, 0, 0.6712], ["Na", "4i", 0.3275, 0, 0.1541], ["Tl", "2c", 0, 0, 0.5], ["F", "4i", 0.1728, 0, 0.6099], ["F", "4i", 0.1749, 0, 0.0699], ["F", "4i", 0.4839, 0, 0.2274]], "relaxed_in": "r²SCAN", "starting_structure": "a calculated one from the Alexandria database"}, "ground_state": {"method": "r²SCAN", "program": "dft", "energy_above_hull_meV_per_atom": 61, "magnetic_order": "none"}, "notes_on_the_results": {"notes": ["Every transition is moved up by 0.65 eV, which makes the least direct gap 4.91 eV, as in HSE06. That is also its band gap.", "The transition across r²SCAN's least direct gap, at the zone-boundary point k = (0.5, 0.5, −0.5), is allowed: its Kane energy 2|p|²/m is 2.75 eV, as a mean over polarisations.", "Some polarisation reaches 1 per μm at 4.91 eV, and at 5.62 eV all of them do, a spread of 0.71 eV. The first polarisation lies along b and the last at 46° from c, 90° apart.", "Up to 12 eV, the mean ε₂, smoothed by 0.1 eV, has peaks of 1.3 at 5.0 eV, 1.8 at 6.2 eV, 1.5 at 7.5 eV and 1.3 at 10.5 eV.", "Spin–orbit coupling, which is left out, narrows the least direct gap by 0.25 eV, and may move the onsets by as much."]}, "run_times": {"this_property": ["HSE06 single point with band energies (12 atoms, 30 k-points, bands at 4 k-points): 17 s on 16 vCPUs (Intel Xeon).", "r²SCAN single point with independent-particle optics (12 atoms, 96 k-points, 92 bands, k·p interpolation between the k-points): 46 s on 4 vCPUs (Intel Xeon).", "r²SCAN single point with independent-particle optics (12 atoms, 96 k-points, 1 k-point for the optics, 24 empty bands): 18 s on 4 vCPUs (Intel Xeon).", "Together these used 8.8 vCPU-minutes."]}}